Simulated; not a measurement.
{"subject": "A step of wet etching: the Si–N bond of Si(CH₃)(NH₂)₂–NHSiH₃, attacked in water by H₃PO₄ with H₃O⁺, with 3 further water molecules", "context": "The cluster is a free molecule that stands for one site of SiCN, with no lattice to hold it. The etchant is met in hot phosphoric acid. Clusters and etchants are crossed systematically, so this needn't be a workable etch, and one step's rate isn't a film's etch rate.", "cluster_smiles": "C[Si:1](N)(N)[NH:2][SiH3]", "etchant_smiles": "[OH:3]P(O)(O)=O.[OH3+]", "numbered_atoms": "1 is the centre, 2 leaves it, and 3 or an atom like it attacks. Protons on N, O, S and halogens are free to move, so the names are of the starting forms.", "total_charge": 1, "method": {"search": "A learned potential (OrbMol-v2), with a correction for the solvent that we fitted to DFT, searched at random for the complexes, intermediates and saddles, with protons passing directly or by way of the other molecules. It kept only paths on which the named etchant breaks the named bond, though a water may bind the centre too, and which leave the cluster's other bonds whole. So an attack by another of the molecules, on another bond or on a capping group may be faster. Most of that search ran on a quicker network that we taught to copy the potential, which then refined the lowest. All structures are closed shells, so no path by way of radicals, or of the solid's own electrons and holes, was searched.", "structures_and_vibrations": "B3LYP-D4 in PySCF, in a C-PCM continuum of water with SMD's radii (but at least 2 Å for metals), then converged the lowest candidates, followed each saddle downhill to both its ends by relaxations in short steps, and gave the vibrations, by differences of its forces. Its basis is def2-SVP on H to F, and def2-TZVP on heavier atoms without the main groups' f functions, with diffuse functions on N, chalcogens and halogens. Every structure, vibration and energy here is from DFT or beyond. ", "energies": "Final energies are single points by PySCF, in the def2-TZVPD basis with density fitting, in SMD's continuum of water at 25 °C, with SMD18's radii for Br and I and at least 2 Å for each metal. Elements past Kr have def2's scalar-relativistic core potentials, and there is no other relativity, no spin–orbit coupling and no counterpoise correction. The second continuum is C-PCM, with 1.2 times the van der Waals radii (1.32 Å for H, and at least 2.4 Å for metals) and no surface tensions. The values in a vacuum are on the same structures. There most ions with two or more negative charges don't bind their last electrons, which only the basis holds in. CCSD(T) is a composite estimate of its basis limit in a vacuum, with ωB97M-V's solvation energy added: Hartree–Fock in quadruple zeta, MP2's correlation extrapolated from triple and quadruple zeta (both by PySCF), and Psi4's DLPNO-CCSD(T) less its local MP2 in triple zeta, with its normal cut-offs, but for a tight one on pairs and looser ones on triples. The bases are jun-cc-pV(n+d)Z for H, B to F and Al to Cl, cc-pwCVnZ for the d block, and aug-cc-pwCVnZ less its highest diffuse shell for the heavier p block, with core potentials from Cu on. The d block's outer cores and the heavier p block's d shells are correlated, and other cores are frozen. On 14 small reactions of ours, the local approximation was 0.014 eV (0.6% of their mean size) from canonical CCSD(T) on average, and at most 0.04 eV (3%), and bound every complex a little too weakly.", "charges_and_bond_orders": "Charges, Wiberg's bond orders (both in intrinsic atomic orbitals) and frontier levels are ωB97M-V's in SMD. Atoms are numbered by their lines in that point's own structure, and angles are in degrees.", "free_energies": "A free energy adds to each method's energy the zero-point and thermal terms of a rigid rotor and harmonic oscillator, with Grimme's free-rotor entropy for soft modes, at 1 mol/L. Each state is the lowest arrangement that was found for it, with no symmetry number or entropy of conformers, so values are for one bond. Changes of conformer and of hydrogen bonds, the moves of protons away from an intermediate's centre or within the reactants' and products' complexes, and a metal's uptake of water are all taken to be fast.", "barriers_and_rates": "The barrier is the largest rise in free energy along the path, from the separate reactants, their complex, or any intermediate that is reached before that rise's top. B3LYP-D4, with estimated thermal terms, judges which minima off the path are so reached. But where such a minimum seemed deep enough to raise the barrier, and its way in lay within about 30 kJ/mol of that top, ωB97M-V at 25 °C settles it for all methods. Every method's barrier is along the path that is lowest by ωB97M-V, which needn't be its own lowest. Rates are Eyring's, with no tunnelling or recrossing. The continuum is that of pure water at 25 °C at every temperature, which is a rough stand-in for a hot or concentrated bath, and its own entropy is counted in the energy. Bringing molecules together costs a gas's entropy here, so a barrier from the separate reactants probably grows too fast with temperature, by roughly 15 kJ/mol in 100 K, and these rates give no reliable activation energy."}, "known_errors": "These calculations missed their check against measurements, in every method. On 31 measured rates of molecules in water, ωB97M-V's barriers are 13 kJ/mol (17%) off on average, which is over a hundredfold in rate. It orders 49 of 53 clearly different pairs of molecules' rates rightly, but its differences are about as far off as the measured ones are large. Against 19 etch rates of Si, Ge and their compounds, each taken as one site's barrier, it's 27 kJ/mol (30%) off, and orders only 16 of 21 clear pairs rightly, so it doesn't predict selectivities. Its 22 activation energies are 30 kJ/mol (51%) too low on average. No molecule tested an oxidation, fluoride's attack on Si, or any bond of Si or Ge but Si–O, and nothing tested HfO₂, ZrO₂, a low-k film or any III–V compound but AlN. For Si–N bonds, ωB97M-V's barriers are 38 kJ/mol (40%) too low on average against six etch rates of silicon nitride, and they wrongly make it faster than silica in dilute HF. In our own tests, three new searches in place of the one, with an earlier and less thorough way of following them up, moved 102 barriers by 4 kJ/mol (6%) on average, 13 of them by over 10, and by at most 26. Converging and vibrating the structures again in a triple-zeta basis on every atom moved 21 smaller cases' barriers by 1.2 kJ/mol (1.4%) on average, and by at most 4. The forces leave out the grid's response. Adding it, on a finer grid, moved 34 structures' free energies by 0.3 kJ/mol on average (0.4% of a typical barrier), and by at most 3.", "separate_reactants": {"about": "The zero of every level is the cluster alone at 1 mol/L, and the etchant together with its waters at 1 mol/L, each in the continuum. That leaves out the coming together of H₃PO₄ and H₃O⁺ from a dilute bath, whose free energy is +10 kJ/mol by ωB97M-V at 1 mol/L, from three waters round each. The etchant's waters are arranged as in a further search, for forms with fewer hydrogen bonds, whose softer vibrations lower the free energy. ", "cluster": {"centre": "Si2", "centre's_charge": 1.68, "centre's_neighbours": [{"atoms": "Si2–N5", "group": "NH(Si), which leaves", "length_ang": 1.739, "bond_order": 0.75, "charge": -1.2, "hydrogen_bonds_accepted": 0}, {"atoms": "Si2–C1", "group": "CH₃", "length_ang": 1.864, "bond_order": 0.79, "charge": -0.93, "angle_from_the_leaving_atom": 107}, {"atoms": "Si2–N3", "group": "NH₂", "length_ang": 1.724, "bond_order": 0.81, "charge": -1.04, "hydrogen_bonds_accepted": 0, "angle_from_the_leaving_atom": 103}, {"atoms": "Si2–N4", "group": "NH₂", "length_ang": 1.727, "bond_order": 0.82, "charge": -1.05, "hydrogen_bonds_accepted": 0, "angle_from_the_leaving_atom": 118}], "highest_filled_eV": -9.227, "lowest_empty_eV": 0.889}, "etchant_with_its_waters": {"molecules": "H₄PO₄⁺ + 4 H₂O", "highest_filled_eV": -12.009, "imaginary_modes_counted_as_real_per_cm": ["22i"]}}, "mechanism": "associative: the centre takes a new group, and the bond breaks afterwards", "lowest_path_found": [{"point": "the reactants' complex", "molecules": "Si₂CH₁₃N₃²⁺ + H₂PO₄⁻ + 4 H₂O", "free_energy_at_25_C_kJ_per_mol": {"ωB97M-V": -30.7, "PBE0-D3(BJ)": -46.1, "r²SCAN-D4": -40.3, "LC-ωPBE-D3(BJ)": -36.8, "ωB97M-V in C-PCM": -22.3}, "energy_without_thermal_terms_by_ωB97M-V_kJ_per_mol": -135.3, "centre": "Si2", "centre's_charge": 1.72, "centre's_neighbours": [{"atoms": "Si2–N5", "group": "NH(Si), which leaves", "length_ang": 1.678, "bond_order": 0.93, "charge": -1.18, "hydrogen_bonds_accepted": 0}, {"atoms": "Si2–C1", "group": "CH₃", "length_ang": 1.826, "bond_order": 0.91, "charge": -0.91, "angle_from_the_leaving_atom": 119}, {"atoms": "Si2–N3", "group": "NH₃", "length_ang": 1.824, "bond_order": 0.61, "charge": -0.8, "hydrogen_bonds_accepted": 0, "angle_from_the_leaving_atom": 107}, {"atoms": "Si2–N4", "group": "NH₃", "length_ang": 1.822, "bond_order": 0.62, "charge": -0.81, "hydrogen_bonds_accepted": 0, "angle_from_the_leaving_atom": 110}]}, {"point": "saddle 1", "what": "Between the two ends of its descents, Si2–O11 forms.", "unstable_mode_per_cm": "96i", "that_mode_mostly_changes": ["Si2–O11"], "free_energy_at_25_C_kJ_per_mol": {"ωB97M-V": -16.7, "PBE0-D3(BJ)": -22.6, "r²SCAN-D4": -19.7, "LC-ωPBE-D3(BJ)": -19.6, "ωB97M-V in C-PCM": -10.4}, "energy_without_thermal_terms_by_ωB97M-V_kJ_per_mol": -129.1, "centre": "Si2", "centre's_charge": 1.7, "centre's_neighbours": [{"atoms": "Si2–N5", "group": "NH(Si), which leaves", "length_ang": 1.69, "bond_order": 0.91, "charge": -1.15, "hydrogen_bonds_accepted": 0}, {"atoms": "Si2–C1", "group": "CH₃", "length_ang": 1.857, "bond_order": 0.83, "charge": -0.92, "angle_from_the_leaving_atom": 107}, {"atoms": "Si2–N3", "group": "NH₃", "length_ang": 1.841, "bond_order": 0.6, "charge": -0.77, "hydrogen_bonds_accepted": 0, "angle_from_the_leaving_atom": 117}, {"atoms": "Si2–N4", "group": "NH₃", "length_ang": 1.833, "bond_order": 0.6, "charge": -0.78, "hydrogen_bonds_accepted": 0, "angle_from_the_leaving_atom": 118}, {"atoms": "Si2–O11", "group": "O(P)", "length_ang": 2.345, "bond_order": 0.17, "charge": -1.03, "hydrogen_bonds_accepted": 0, "angle_from_the_leaving_atom": 79}]}, {"point": "intermediate 1", "what": "an adduct", "molecules": "Si₂CH₁₅PN₃O₄⁺ + 4 H₂O", "free_energy_at_25_C_kJ_per_mol": {"ωB97M-V": -85.6, "PBE0-D3(BJ)": -90.8, "r²SCAN-D4": -89.4, "LC-ωPBE-D3(BJ)": -90.3, "ωB97M-V in C-PCM": -79.7}, "energy_without_thermal_terms_by_ωB97M-V_kJ_per_mol": -194.7, "centre": "Si2", "centre's_charge": 1.67, "centre's_neighbours": [{"atoms": "Si2–N5", "group": "NH(Si), which leaves", "length_ang": 1.721, "bond_order": 0.82, "charge": -1.17, "hydrogen_bonds_accepted": 0}, {"atoms": "Si2–C1", "group": "CH₃", "length_ang": 1.866, "bond_order": 0.82, "charge": -0.9, "angle_from_the_leaving_atom": 125}, {"atoms": "Si2–N3", "group": "NH₃", "length_ang": 1.993, "bond_order": 0.44, "charge": -0.76, "hydrogen_bonds_accepted": 0, "angle_from_the_leaving_atom": 91}, {"atoms": "Si2–N4", "group": "NH₃", "length_ang": 1.991, "bond_order": 0.44, "charge": -0.76, "hydrogen_bonds_accepted": 0, "angle_from_the_leaving_atom": 93}, {"atoms": "Si2–O10", "group": "O(P)", "length_ang": 1.703, "bond_order": 0.61, "charge": -0.97, "hydrogen_bonds_accepted": 0, "angle_from_the_leaving_atom": 120}]}, {"point": "saddle 2", "what": "Between the two ends of its descents, H33 moves from O12 to N5.", "unstable_mode_per_cm": "972i", "that_mode_mostly_changes": ["N5–H33", "O12–H33"], "free_energy_at_25_C_kJ_per_mol": {"ωB97M-V": -43.1, "PBE0-D3(BJ)": -56.6, "r²SCAN-D4": -55.3, "LC-ωPBE-D3(BJ)": -54.5, "ωB97M-V in C-PCM": -14.9}, "energy_without_thermal_terms_by_ωB97M-V_kJ_per_mol": -147.3, "centre": "Si2", "centre's_charge": 1.68, "centre's_neighbours": [{"atoms": "Si2–N5", "group": "NH(Si), which leaves", "length_ang": 1.795, "bond_order": 0.68, "charge": -1.07, "hydrogen_bonds_accepted": 1}, {"atoms": "Si2–C1", "group": "CH₃", "length_ang": 1.86, "bond_order": 0.85, "charge": -0.9, "angle_from_the_leaving_atom": 121}, {"atoms": "Si2–N3", "group": "NH₃", "length_ang": 2.002, "bond_order": 0.43, "charge": -0.75, "hydrogen_bonds_accepted": 0, "angle_from_the_leaving_atom": 90}, {"atoms": "Si2–N4", "group": "NH₃", "length_ang": 1.968, "bond_order": 0.46, "charge": -0.77, "hydrogen_bonds_accepted": 0, "angle_from_the_leaving_atom": 91}, {"atoms": "Si2–O11", "group": "O(P)", "length_ang": 1.663, "bond_order": 0.7, "charge": -0.97, "hydrogen_bonds_accepted": 0, "angle_from_the_leaving_atom": 118}], "other_changing_bonds": [{"atoms": "N5–H33", "length_ang": 1.322, "bond_order": 0.4}, {"atoms": "O12–H33", "length_ang": 1.204, "bond_order": 0.43}], "other_imaginary_modes_counted_as_real_per_cm": ["13i"]}, {"point": "intermediate 2", "what": "an adduct", "molecules": "Si₂CH₁₅PN₃O₄⁺ + 4 H₂O", "free_energy_at_25_C_kJ_per_mol": {"ωB97M-V": -60.3, "PBE0-D3(BJ)": -66.8, "r²SCAN-D4": -62.9, "LC-ωPBE-D3(BJ)": -68.6, "ωB97M-V in C-PCM": -43.8}, "energy_without_thermal_terms_by_ωB97M-V_kJ_per_mol": -177.3, "centre": "Si2", "centre's_charge": 1.68, "centre's_neighbours": [{"atoms": "Si2–N5", "group": "NH₂(Si), which leaves", "length_ang": 1.983, "bond_order": 0.46, "charge": -0.94, "hydrogen_bonds_accepted": 0}, {"atoms": "Si2–C1", "group": "CH₃", "length_ang": 1.85, "bond_order": 0.87, "charge": -0.9, "angle_from_the_leaving_atom": 96}, {"atoms": "Si2–N3", "group": "NH₃", "length_ang": 1.936, "bond_order": 0.5, "charge": -0.77, "hydrogen_bonds_accepted": 0, "angle_from_the_leaving_atom": 170}, {"atoms": "Si2–N4", "group": "NH₃", "length_ang": 1.866, "bond_order": 0.58, "charge": -0.78, "hydrogen_bonds_accepted": 0, "angle_from_the_leaving_atom": 88}, {"atoms": "Si2–O9", "group": "O(P)", "length_ang": 1.66, "bond_order": 0.71, "charge": -0.96, "hydrogen_bonds_accepted": 0, "angle_from_the_leaving_atom": 85}]}, {"point": "saddle 3", "what": "Between the two ends of its descents, Si2–N5 breaks.", "unstable_mode_per_cm": "46i", "that_mode_mostly_changes": ["Si2–N5"], "free_energy_at_25_C_kJ_per_mol": {"ωB97M-V": -40.4, "PBE0-D3(BJ)": -47.6, "r²SCAN-D4": -46.2, "LC-ωPBE-D3(BJ)": -43.4, "ωB97M-V in C-PCM": -29.6}, "energy_without_thermal_terms_by_ωB97M-V_kJ_per_mol": -143.7, "centre": "Si2", "centre's_charge": 1.78, "centre's_neighbours": [{"atoms": "Si2–N5", "group": "NH₂(Si), which leaves", "length_ang": 3.134, "bond_order": 0.05, "charge": -1.03, "hydrogen_bonds_accepted": 0}, {"atoms": "Si2–C1", "group": "CH₃", "length_ang": 1.82, "bond_order": 0.91, "charge": -0.91, "angle_from_the_leaving_atom": 84}, {"atoms": "Si2–N3", "group": "NH₃", "length_ang": 1.815, "bond_order": 0.63, "charge": -0.81, "hydrogen_bonds_accepted": 0, "angle_from_the_leaving_atom": 168}, {"atoms": "Si2–N4", "group": "NH₃", "length_ang": 1.816, "bond_order": 0.62, "charge": -0.79, "hydrogen_bonds_accepted": 0, "angle_from_the_leaving_atom": 70}, {"atoms": "Si2–O9", "group": "O(P)", "length_ang": 1.605, "bond_order": 0.81, "charge": -0.96, "hydrogen_bonds_accepted": 0, "angle_from_the_leaving_atom": 72}]}, {"point": "the products' complex", "molecules": "SiCH₉PN₂O₄ + SiH₆N⁺ + 4 H₂O", "free_energy_at_25_C_kJ_per_mol": {"ωB97M-V": -75.7, "PBE0-D3(BJ)": -86.5, "r²SCAN-D4": -83.2, "LC-ωPBE-D3(BJ)": -80.8, "ωB97M-V in C-PCM": -69.1}, "energy_without_thermal_terms_by_ωB97M-V_kJ_per_mol": -173.9, "centre": "Si2", "centre's_charge": 1.77, "centre's_neighbours": [{"atoms": "Si2–N5", "group": "NH₃(Si), which leaves", "length_ang": 3.888, "bond_order": 0, "charge": -0.8, "hydrogen_bonds_accepted": 0}, {"atoms": "Si2–C1", "group": "CH₃", "length_ang": 1.827, "bond_order": 0.88, "charge": -0.92}, {"atoms": "Si2–N3", "group": "NH₃", "length_ang": 1.847, "bond_order": 0.56, "charge": -0.79, "hydrogen_bonds_accepted": 0}, {"atoms": "Si2–N4", "group": "NH₂", "length_ang": 1.702, "bond_order": 0.85, "charge": -1.02, "hydrogen_bonds_accepted": 1}, {"atoms": "Si2–O11", "group": "O(P)", "length_ang": 1.632, "bond_order": 0.75, "charge": -0.97, "hydrogen_bonds_accepted": 0}]}], "other_minima": [{"point": "intermediate 3", "what": "an adduct", "molecules": "Si₂CH₁₅PN₃O₄⁺ + 4 H₂O", "free_energy_at_25_C_kJ_per_mol": {"ωB97M-V": -67.9, "PBE0-D3(BJ)": -71.8, "r²SCAN-D4": -70.3, "LC-ωPBE-D3(BJ)": -75.0, "ωB97M-V in C-PCM": -55.1}, "energy_without_thermal_terms_by_ωB97M-V_kJ_per_mol": -179.0, "centre": "Si2", "centre's_charge": 1.67, "centre's_neighbours": [{"atoms": "Si2–N5", "group": "NH₂(Si), which leaves", "length_ang": 1.994, "bond_order": 0.44, "charge": -0.94, "hydrogen_bonds_accepted": 0}, {"atoms": "Si2–C1", "group": "CH₃", "length_ang": 1.865, "bond_order": 0.82, "charge": -0.9, "angle_from_the_leaving_atom": 93}, {"atoms": "Si2–N3", "group": "NH₂", "length_ang": 1.729, "bond_order": 0.82, "charge": -0.99, "hydrogen_bonds_accepted": 1, "angle_from_the_leaving_atom": 92}, {"atoms": "Si2–N4", "group": "NH₃", "length_ang": 1.996, "bond_order": 0.44, "charge": -0.76, "hydrogen_bonds_accepted": 0, "angle_from_the_leaving_atom": 175}, {"atoms": "Si2–O11", "group": "O(P)", "length_ang": 1.692, "bond_order": 0.61, "charge": -0.97, "hydrogen_bonds_accepted": 0, "angle_from_the_leaving_atom": 86}]}], "ways_into_side_wells": [{"from": "intermediate 2", "to": "intermediate 3", "point": "saddle 4", "what": "Between the two ends of its descents, H31 moves from N3 to O12.", "unstable_mode_per_cm": "814i", "that_mode_mostly_changes": ["N3–H31", "O12–H31"], "free_energy_at_25_C_kJ_per_mol": {"ωB97M-V": -55.9, "PBE0-D3(BJ)": -68.4, "r²SCAN-D4": -67.7, "LC-ωPBE-D3(BJ)": -66.9, "ωB97M-V in C-PCM": -43.0}, "energy_without_thermal_terms_by_ωB97M-V_kJ_per_mol": -161.2, "centre": "Si2", "centre's_charge": 1.68, "centre's_neighbours": [{"atoms": "Si2–N5", "group": "NH₂(Si), which leaves", "length_ang": 2.017, "bond_order": 0.42, "charge": -0.93, "hydrogen_bonds_accepted": 0}, {"atoms": "Si2–C1", "group": "CH₃", "length_ang": 1.858, "bond_order": 0.84, "charge": -0.9, "angle_from_the_leaving_atom": 95}, {"atoms": "Si2–N3", "group": "NH₂", "length_ang": 1.788, "bond_order": 0.69, "charge": -0.9, "hydrogen_bonds_accepted": 1, "angle_from_the_leaving_atom": 88}, {"atoms": "Si2–N4", "group": "NH₃", "length_ang": 1.954, "bond_order": 0.48, "charge": -0.77, "hydrogen_bonds_accepted": 0, "angle_from_the_leaving_atom": 172}, {"atoms": "Si2–O11", "group": "O(P)", "length_ang": 1.665, "bond_order": 0.68, "charge": -0.97, "hydrogen_bonds_accepted": 0, "angle_from_the_leaving_atom": 84}], "other_changing_bonds": [{"atoms": "N3–H31", "length_ang": 1.337, "bond_order": 0.39}, {"atoms": "O12–H31", "length_ang": 1.182, "bond_order": 0.46}]}], "net_reaction": {"about": "That bond's reaction with the neutral reagent, between separate molecules in the continuum with no explicit water, each at 1 mol/L but for water, which is pure. The form of C[Si](N)(N)OP(=O)(O)O that is used has NH₃(Si) and O(P) in place of the named form's NH₂(Si) and OH(P), since none was found that is clearly lower by ωB97M-V. Against eight measured equilibria, ωB97M-V's net reactions are 28 kJ/mol (109%) too favourable for the four in which HF replaces a borate's OH, and 6 (47%) off on average for the rest.", "smiles": "C[Si](N)(N)N[SiH3] + O=P(O)(O)O >> C[Si](N)(N)OP(=O)(O)O + N[SiH3]", "free_energy_at_25_C_kJ_per_mol": {"ωB97M-V": -76.3, "PBE0-D3(BJ)": -77.9, "r²SCAN-D4": -81.2, "LC-ωPBE-D3(BJ)": -80.3, "CCSD(T)": -74.8, "ωB97M-V in C-PCM": -67.0}, "energy_without_thermal_terms_by_ωB97M-V_kJ_per_mol": -87.2}, "other_saddles_or_held_points": {"about": "These are the structures' own B3LYP-D4 energies, with no thermal terms, above the reactants' complex. None is on the paths above.", "list": [{"between": ["the products' complex", "intermediate 3"], "is_a_saddle": false, "energy_kJ_per_mol": 10.3, "changing_bonds_ang": ["Si–N 3.42"]}]}, "starts_in_the_search": 9959, "series": ["Si–NHSiH₃, with NH₂ or CH₃ on the centre, in which what changes is the number of CH₃ groups on the centre", "Si(CH₃)(NH₂)₂–NHSiH₃ with each etchant"], "structures_ang": {"the separate cluster": ["C -0.803 -0.212 -2.099", "Si 0.226 -0.008 -0.558", "N 0.788 1.567 -0.137", "N 1.670 -0.920 -0.812", "N -0.777 -0.439 0.795", "Si -0.579 0.009 2.448", "H -1.707 0.415 -2.049", "H -0.234 0.074 -2.998", "H -1.126 -1.260 -2.221", "H 0.125 2.284 0.151", "H 1.556 1.983 -0.659", "H 1.611 -1.806 -1.311", "H 2.357 -0.991 -0.062", "H -1.529 -1.103 0.607", "H 0.823 -0.178 2.911", "H -0.931 1.430 2.718", "H -1.470 -0.845 3.276"], "the reactants' complex": ["C -1.801 -3.061 0.855", "Si -1.139 -1.398 0.492", "N -0.772 -1.257 -1.289", "N 0.545 -1.248 1.174", "N -2.051 -0.059 0.927", "Si -3.588 0.090 1.730", "O -0.570 3.706 -1.803", "P 0.102 2.435 -1.092", "O -0.542 2.316 0.261", "O 1.621 2.881 -0.982", "O -0.017 1.226 -1.995", "O 2.040 -0.135 -3.087", "O 2.638 -1.171 -0.673", "O 0.955 1.303 2.243", "O 3.096 1.310 0.483", "H -1.098 -3.828 0.492", "H -2.772 -3.209 0.357", "H -1.937 -3.195 1.939", "H -0.477 -0.265 -1.560", "H -1.604 -1.473 -1.855", "H 1.317 -1.309 0.459", "H 0.736 -1.981 1.871", "H -1.604 0.848 0.685", "H -4.562 0.801 0.865", "H -3.444 0.855 2.993", "H -4.082 -1.274 2.024", "H -0.317 3.821 -2.735", "H 0.686 -0.329 1.669", "H -0.028 -1.889 -1.616", "H 2.745 0.449 -3.405", "H 1.328 0.469 -2.755", "H 2.217 2.252 -0.451", "H 2.467 -0.866 -1.605", "H 3.295 -1.882 -0.731", "H 0.364 1.787 1.607", "H 0.708 1.588 3.135", "H 2.504 1.293 1.267", "H 3.040 0.400 0.109"], "saddle 1": ["C -0.915 -3.307 1.164", "Si -0.897 -1.816 0.057", "N -1.802 -0.612 1.115", "N 0.902 -1.463 0.053", "N -1.616 -2.263 -1.405", "Si -1.993 -1.414 -2.879", "O -0.382 2.024 -2.831", "P 0.000 1.424 -1.395", "O -0.112 2.565 -0.424", "O 1.499 0.929 -1.553", "O -0.855 0.211 -1.119", "O 1.989 4.122 0.357", "O -0.364 1.605 2.074", "O 1.877 0.125 2.142", "O 3.183 1.656 0.234", "H -1.948 -3.642 1.354", "H -0.446 -3.082 2.136", "H -0.362 -4.143 0.705", "H -2.272 -1.076 1.903", "H -2.526 -0.131 0.567", "H 1.220 -0.891 -0.746", "H 1.432 -2.343 0.036", "H -1.899 -3.245 -1.414", "H -0.813 -0.905 -3.616", "H -3.001 -0.341 -2.728", "H -2.608 -2.468 -3.736", "H -0.374 1.373 -3.554", "H 1.234 -0.946 0.909", "H -1.221 0.165 1.522", "H 1.177 3.638 0.067", "H 1.772 4.483 1.229", "H 2.184 1.255 -0.855", "H -0.296 2.084 1.206", "H -0.782 2.211 2.704", "H 1.091 0.703 2.312", "H 2.172 -0.206 3.003", "H 2.854 1.138 1.005", "H 2.896 2.586 0.405"], "intermediate 1": ["C -1.678 -2.105 1.944", "Si -0.774 -0.718 1.082", "N 0.505 -0.538 2.600", "N -1.891 -0.978 -0.545", "N -1.174 0.953 1.197", "Si -2.196 2.052 0.325", "O 1.276 0.675 -1.375", "P 1.679 -0.634 -0.773", "O 2.028 -1.749 -1.805", "O 0.552 -1.218 0.138", "O 2.990 -0.561 0.077", "O 2.775 1.287 1.873", "O 0.174 -2.135 -3.541", "O -0.865 0.313 -3.011", "O 1.568 2.951 0.138", "H -2.749 -2.108 1.693", "H -1.257 -3.070 1.613", "H -1.583 -2.057 3.039", "H 1.263 0.147 2.447", "H 0.966 -1.435 2.780", "H -1.802 -1.958 -0.833", "H -1.630 -0.429 -1.381", "H -0.677 1.446 1.940", "H -3.497 1.413 0.004", "H -2.420 3.232 1.193", "H -1.602 2.512 -0.956", "H -1.135 1.039 -3.593", "H -2.892 -0.829 -0.383", "H 0.038 -0.276 3.473", "H 3.569 1.623 2.316", "H 2.408 2.033 1.327", "H 2.987 0.156 0.803", "H -0.279 -1.254 -3.523", "H 1.312 -1.931 -2.519", "H -0.079 0.631 -2.505", "H 0.513 -2.239 -4.444", "H 2.147 3.567 -0.335", "H 1.433 2.194 -0.482"], "saddle 2": ["C -1.400 -2.478 1.310", "Si -0.754 -0.940 0.488", "N -0.006 -1.993 -1.042", "N -1.546 0.206 1.877", "N 0.889 -0.311 0.840", "Si 2.203 -1.348 1.461", "O -1.320 0.331 -3.088", "P -1.768 1.035 -1.725", "O -3.192 1.441 -1.864", "O -0.751 2.106 -1.364", "O -1.672 -0.122 -0.631", "O 1.634 1.129 -1.089", "O 1.166 1.980 2.619", "O 1.364 -0.013 -3.534", "O -0.901 3.011 1.168", "H -1.278 -2.421 2.403", "H -2.482 -2.552 1.106", "H -0.927 -3.403 0.953", "H 0.599 -2.775 -0.774", "H -0.781 -2.406 -1.572", "H -2.557 0.043 1.928", "H -1.178 0.023 2.817", "H 0.859 0.488 1.509", "H 2.417 -2.455 0.506", "H 1.829 -1.884 2.789", "H 3.408 -0.498 1.562", "H 0.495 2.513 2.130", "H -1.426 1.218 1.698", "H 1.648 -0.906 -3.790", "H 0.524 -1.428 -1.712", "H 1.731 0.623 -1.936", "H 0.770 1.645 -1.225", "H 1.328 0.372 -0.203", "H 2.020 2.382 2.398", "H 1.686 0.569 -4.241", "H -0.345 0.208 -3.222", "H -0.869 2.785 0.202", "H -1.417 3.827 1.245"], "intermediate 2": ["C 0.657 -0.910 2.383", "Si 0.010 -0.705 0.662", "N 1.585 -1.461 -0.171", "N -0.950 -2.162 0.001", "N -1.728 0.092 1.186", "Si -1.632 1.807 1.776", "O 1.486 2.263 -1.726", "P 0.428 1.205 -1.741", "O 0.221 0.674 -0.237", "O 0.637 0.003 -2.624", "O -0.958 1.920 -2.059", "O 3.817 0.117 0.687", "O -1.449 -1.659 -2.698", "O 2.740 2.629 0.632", "O -2.962 0.248 -1.484", "H -0.095 -0.739 3.165", "H 1.060 -1.929 2.501", "H 1.492 -0.209 2.540", "H 1.533 -1.401 -1.197", "H 1.787 -2.436 0.076", "H -0.435 -3.046 0.095", "H -1.855 -2.314 0.463", "H -2.204 -0.493 1.884", "H -0.315 1.999 2.409", "H -1.831 2.690 0.616", "H -2.717 1.975 2.766", "H -2.344 0.090 0.348", "H -2.658 -0.519 -2.024", "H -0.649 -1.083 -2.844", "H 2.423 -0.906 0.115", "H 3.474 1.046 0.720", "H 4.030 -0.105 1.606", "H 3.392 3.337 0.525", "H -1.475 -2.312 -3.413", "H -1.763 1.350 -1.894", "H 2.278 2.563 -0.244", "H -1.163 -2.066 -1.029", "H -3.866 0.447 -1.771"], "saddle 3": ["C 0.717 -0.616 2.715", "Si 0.603 -0.677 0.899", "N 2.178 -1.331 0.277", "N -0.567 -1.928 0.295", "N -2.332 0.304 1.392", "Si -2.214 1.770 2.319", "O 1.851 2.359 -1.119", "P 0.619 1.533 -1.290", "O 0.400 0.689 0.081", "O 0.569 0.551 -2.432", "O -0.646 2.479 -1.302", "O 3.812 0.935 0.180", "O -1.459 -1.176 -2.208", "O 2.073 -1.703 -2.483", "O -2.869 1.111 -1.637", "H -0.246 -0.396 3.191", "H 1.076 -1.594 3.077", "H 1.453 0.151 3.006", "H 2.161 -1.587 -0.749", "H 2.527 -2.148 0.795", "H -0.183 -2.884 0.294", "H -1.413 -1.941 0.881", "H -3.004 -0.372 1.762", "H -2.112 1.383 3.748", "H -0.996 2.511 1.918", "H -3.374 2.692 2.169", "H -2.538 0.441 0.400", "H -2.542 0.234 -1.950", "H -0.695 -0.591 -2.459", "H 2.906 -0.569 0.347", "H 3.165 1.534 -0.271", "H 4.011 1.365 1.026", "H 1.592 -0.844 -2.589", "H -1.566 -1.821 -2.923", "H -1.521 1.998 -1.460", "H 2.942 -1.564 -2.887", "H -0.904 -1.725 -0.692", "H -3.475 1.430 -2.323"], "the products' complex": ["C -0.125 -3.271 -0.001", "Si 0.499 -1.584 -0.322", "N 1.846 -1.694 -1.580", "N 1.128 -0.813 1.059", "N -1.058 0.585 2.505", "Si -1.189 0.481 4.308", "O -0.925 0.796 -3.107", "P -0.917 0.869 -1.526", "O -2.302 1.200 -1.073", "O 0.217 1.731 -1.024", "O -0.601 -0.653 -1.089", "O -0.169 2.987 1.349", "O -3.302 -0.177 1.006", "O 1.397 0.452 -4.293", "O 2.632 0.999 -1.927", "H 0.665 -3.894 0.448", "H -0.977 -3.231 0.695", "H -0.457 -3.746 -0.937", "H 2.285 -0.753 -1.735", "H 2.602 -2.330 -1.294", "H -0.306 -0.027 2.109", "H 1.607 -1.397 1.746", "H -1.947 0.303 2.014", "H 0.123 0.884 4.850", "H -1.517 -0.922 4.625", "H -2.266 1.410 4.702", "H -4.139 0.230 1.273", "H 1.626 0.072 0.952", "H 1.529 1.088 -5.013", "H 1.515 -2.022 -2.498", "H -0.832 3.683 1.218", "H -0.032 2.588 0.451", "H -0.817 1.549 2.159", "H -3.007 0.329 0.203", "H 2.021 0.724 -3.580", "H -0.031 0.671 -3.560", "H 3.404 1.471 -1.584", "H 1.823 1.415 -1.527"], "intermediate 3": ["C -0.887 2.586 -1.331", "Si -0.906 0.992 -0.364", "N -2.242 0.295 0.484", "N -1.467 -0.014 -1.995", "N -0.219 1.860 1.294", "Si 0.432 0.865 2.653", "O 2.628 0.838 -1.459", "P 1.832 -0.333 -1.020", "O 2.605 -1.204 0.023", "O 1.447 -1.233 -2.248", "O 0.492 0.041 -0.305", "O 2.179 3.064 0.149", "O 1.248 -2.792 1.504", "O -0.160 -3.171 -1.661", "O -1.333 -2.420 0.721", "H -0.869 3.481 -0.694", "H -1.764 2.649 -1.994", "H 0.012 2.608 -1.970", "H -2.520 0.671 1.390", "H -3.080 0.048 -0.040", "H -0.810 0.119 -2.770", "H -2.382 0.295 -2.340", "H -0.921 2.528 1.635", "H -0.406 -0.337 2.809", "H 0.373 1.697 3.875", "H 1.826 0.527 2.320", "H -1.533 -1.025 -1.847", "H -2.037 -2.975 1.090", "H 0.836 -2.024 -2.026", "H 0.574 2.445 0.955", "H 2.900 3.124 0.793", "H 2.423 2.306 -0.432", "H 2.051 -1.838 0.614", "H 1.373 -2.582 2.442", "H 0.312 -4.002 -1.494", "H 0.286 -2.648 1.322", "H -1.682 -1.491 0.728", "H -0.613 -2.950 -0.810"], "saddle 4": ["C 1.359 0.194 2.541", "Si 0.601 -0.333 0.928", "N 0.766 -2.024 0.372", "N -1.114 -0.748 1.769", "N 2.227 0.125 -0.173", "Si 2.538 1.900 -0.349", "O -2.517 0.052 -0.630", "P -1.490 1.125 -0.876", "O -1.107 1.418 -2.295", "O -1.946 2.496 -0.200", "O -0.162 0.764 -0.065", "O 0.102 -2.388 -2.031", "O 0.991 -0.128 -3.023", "O -2.512 -2.234 -1.983", "O -2.118 1.997 2.442", "H 0.887 1.129 2.883", "H 1.154 -0.573 3.305", "H 2.445 0.352 2.496", "H 0.227 -2.708 0.909", "H 1.734 -2.361 0.369", "H -1.828 -0.987 1.067", "H -1.076 -1.500 2.463", "H 2.076 -0.246 -1.124", "H 1.834 2.374 -1.551", "H 2.064 2.577 0.871", "H 4.001 2.071 -0.494", "H -1.478 0.094 2.242", "H -1.492 2.531 2.957", "H -2.080 2.400 0.784", "H 3.061 -0.355 0.188", "H 0.391 -2.214 -0.898", "H -0.907 -2.363 -2.083", "H 0.435 -1.566 -2.510", "H 0.238 0.497 -2.840", "H -2.573 -1.355 -1.512", "H 1.180 -0.055 -3.970", "H -2.978 2.138 2.867", "H -2.935 -2.098 -2.844"]}, "run_times": ["search by a learned potential (OrbMol-v2) plus a model of solvation (38 atoms): 1,002 s on 32 vCPUs (Intel Xeon).", "convergence of saddles, with the descents to their ends, by B3LYP-D4 in C-PCM water, in PySCF, 5 runs (38 atoms): 939 to 1,790 s each on 16 vCPUs (AMD EPYC, Intel Xeon).", "relaxation of the lowest candidates by B3LYP-D4 in C-PCM water, in PySCF, 5 runs (38 atoms): 771 to 1,035 s each on 16 vCPUs (AMD EPYC, Intel Xeon).", "vibrations by B3LYP-D4 in C-PCM water, in PySCF, 9 runs (38 atoms): 1,276 to 2,508 s each on 32 vCPUs (AMD EPYC, Intel Xeon).", "def2-TZVPD single points in PySCF, in four functionals in SMD water, and in ωB97M-V also in C-PCM and a vacuum, 10 runs (38 atoms): 1,112 to 2,002 s each on 8 vCPUs (AMD EPYC, Intel Xeon).", "search by a learned potential (OrbMol-v2) plus a model of solvation, 6 runs (17 to 21 atoms): 93 to 1,065 s each on 16 vCPUs (AMD EPYC, Intel Xeon).", "relaxation of the lowest candidates by B3LYP-D4 in C-PCM water, in PySCF, 3 runs (7 to 17 atoms): 19 to 327 s each on 4 vCPUs (AMD EPYC).", "vibrations by B3LYP-D4 in C-PCM water, in PySCF, 4 runs (17 to 21 atoms): 150 to 357 s each on 16 vCPUs (AMD EPYC, Intel Xeon).", "relaxation of the lowest candidates by B3LYP-D4 in C-PCM water, in PySCF, 3 runs (18 to 21 atoms): 169 to 338 s each on 8 vCPUs (AMD EPYC).", "def2-TZVPD single points in PySCF, in four functionals in SMD water, and in ωB97M-V also in C-PCM and a vacuum, 6 runs (7 to 21 atoms): 45 to 501 s each on 4 vCPUs (AMD EPYC, Intel Xeon).", "search by a learned potential (OrbMol-v2) plus a model of solvation, 2 runs (7 to 8 atoms): 22 to 161 s each on 4 vCPUs (AMD EPYC).", "vibrations by B3LYP-D4 in C-PCM water, in PySCF, 2 runs (7 to 8 atoms): 32 to 79 s each on 4 vCPUs (AMD EPYC)."]}